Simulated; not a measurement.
{"formula": "MgCrP2O7", "space_group": "P-1", "property": "electric field gradients and quadrupole couplings", "method": {"name": "r²SCAN+U (U = 1 eV on Cr)", "program": "dft", "known_error": "In our tests on 74 crystals, none a known magnet or with a U, 83 quadrupole couplings lay typically 10% from the measured ones, but small ones can be far off, and in four salts with nearly degenerate d orbitals Fe's Mössbauer splittings were mostly 1.6 to 3 times too large."}, "notes": ["The gradients are for atoms at rest. Vzz is the tensor's principal value of largest size. A coupling is the size of eQVzz/h, for the isotope's tabulated quadrupole moment Q (Stone, IAEA, INDC(NDS)-0833, 2021). A site's number counts its element's sites in the structure's order.", "The gradients are those of the magnetic state, whose order, uneven filling of the orbitals or slight distortion can give a site a gradient or an asymmetry that the structure's symmetry forbids. Where it makes a site's atoms differ, the largest is given. An NQR line leaves out the hyperfine field of that order, which would split it.", "The remaining notes are on the crystal's structure and ground state.", "In our tests on oxides, the gap in r²SCAN with a U missed measured ones by 0.5 eV on average, and was about as often too wide as too narrow.", "r²SCAN+U can choose the wrong magnetic order, or give one to a crystal that really has none."], "caution": "The crystal's structure or ground state is in some doubt; see the notes after the results.", "values": {"sites": {"Mg": {"Vzz_1e21_V_per_m2": 1.06, "asymmetry": 0.24, "Vzz_axis": "at 85° to its shortest bond (to O)", "isotope": "25Mg", "quadrupole_coupling_size_MHz": 5.08, "highest_NQR_line_MHz": 1.51}, "Cr": {"Vzz_1e21_V_per_m2": -2.25, "asymmetry": 0.65, "isotope": "53Cr", "quadrupole_coupling_size_MHz": 8.17, "highest_NQR_line_MHz": 4.36}, "P1": {"Vzz_1e21_V_per_m2": 5.85, "asymmetry": 0.23}, "P2": {"Vzz_1e21_V_per_m2": 5.7, "asymmetry": 0.23}, "O1": {"Vzz_1e21_V_per_m2": 9.18, "asymmetry": 0.44, "isotope": "17O", "quadrupole_coupling_size_MHz": 5.68, "highest_NQR_line_MHz": 1.65}, "O2": {"Vzz_1e21_V_per_m2": 9.4, "asymmetry": 0.48, "isotope": "17O", "quadrupole_coupling_size_MHz": 5.82, "highest_NQR_line_MHz": 1.68}, "O3": {"Vzz_1e21_V_per_m2": 9.43, "asymmetry": 0.38, "isotope": "17O", "quadrupole_coupling_size_MHz": 5.83, "highest_NQR_line_MHz": 1.7}, "O4": {"Vzz_1e21_V_per_m2": 9.83, "asymmetry": 0.35, "isotope": "17O", "quadrupole_coupling_size_MHz": 6.09, "highest_NQR_line_MHz": 1.79}, "O5": {"Vzz_1e21_V_per_m2": 9.21, "asymmetry": 0.6, "isotope": "17O", "quadrupole_coupling_size_MHz": 5.7, "highest_NQR_line_MHz": 1.61}, "O6": {"Vzz_1e21_V_per_m2": 13.7, "asymmetry": 0.36, "isotope": "17O", "quadrupole_coupling_size_MHz": 8.49, "highest_NQR_line_MHz": 2.49}, "O7": {"Vzz_1e21_V_per_m2": 8.99, "asymmetry": 0.43, "isotope": "17O", "quadrupole_coupling_size_MHz": 5.56, "highest_NQR_line_MHz": 1.61}}}, "structure": {"cell": {"a": 5.408, "b": 6.433, "c": 7.436, "alpha": 80.86, "beta": 87.14, "gamma": 71.9}, "sites": [["Mg", "2i", 0.1694, 0.3438, 0.3553], ["Cr", "2i", 0.2206, 0.8404, 0.823], ["P", "2i", 0.2765, 0.8005, 0.3805], ["P", "2i", 0.3171, 0.3139, 0.9094], ["O", "2i", 0.1046, 0.6528, 0.4301], ["O", "2i", 0.1174, 0.0436, 0.3239], ["O", "2i", 0.1464, 0.5436, 0.8257], ["O", "2i", 0.2013, 0.1346, 0.891], ["O", "2i", 0.3984, 0.3105, 0.1046], ["O", "2i", 0.411, 0.7251, 0.195], ["O", "2i", 0.4778, 0.7741, 0.5219]], "relaxed_in": "r²SCAN+U (U = 1 eV on Cr)", "starting_structure": "a calculated one from the Alexandria database"}, "ground_state": {"method": "r²SCAN+U", "program": "dft", "energy_above_hull_meV_per_atom": 11, "magnetic_order": "ferromagnetic", "kind_of_order_is_decided_in_this_method": false}, "notes_on_the_results": {"notes": ["The remaining notes are on the crystal's structure and ground state.", "The magnetic order is undecided, since the lowest states are too close to rank with confidence.", "The gap depends on the order: in r²SCAN+U and on the same k-points, another state, with opposed spins and no net moment, has a gap that is 0.18 eV wider.", "The electrons with a U may settle in several states, and this is the lowest that a search found in this cell."]}, "run_times": {"this_property": ["r²SCAN+U single point with electric field gradients (22 atoms, 192 k-points, spin-polarised): 39 s on 16 vCPUs (AMD EPYC)."]}}